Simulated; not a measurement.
{"formula": "Pd", "space_group": "Fm-3m", "property": "thermal expansion", "method": {"name": "the quasi-harmonic approximation to first order (Grüneisen's relation), by finite displacements in r²SCAN", "program": "The DFT code for the forces and stresses, with our own scripts for the phonons and their sums", "known_error": "In our test of r²SCAN on 24 metals, mostly elements, the mean coefficient near 300 K was typically 10% from the measured one, and nine in ten were within 27%."}, "notes": ["The phonons are frozen waves at 6 special wavevectors, in supercells of up to 6 atoms, with the crystal pulled and pushed by up to 0.8%.", "The modes and the stiffness are kept as at 0 K, so above 300 K a real crystal's coefficient usually rises further than these do.", "The full quasi-harmonic approximation, which lets the crystal soften as it swells, is no surer than the first order. Here it takes each frequency as a straight line in the strain, which raised its value by 1 to 8% in our test on seven cubic crystals.", "In our test, a finer set of wavevectors typically moved the Grüneisen parameter of a group of modes by under 0.1, but by up to 0.4, and its mean frequency by up to 6%.", "Left out are defects, melting and other changes of phase, and any anharmonicity beyond the modes' shift with strain.", "The spins are held in their order of 0 K at every temperature, so the change of volume as that order is lost, as in Invar, is left out too, as is their heat capacity.", "In our test of r²SCAN on magnetic metals, the mean coefficient was 1% too high for Fe, 18% too high for Co, 19% too low for Ni (against values from memory), and 2.4 times the measured one for Cr, which is near its Néel point.", "The electrons are smeared by 0.25 eV, which weakens any anomaly that comes from the Fermi surface.", "A mean coefficient is over the directions, and at one temperature unless a range is named. The bulk moduli are Reuss's bound. Those at 0 and 300 K are the static lattice's at those temperatures' volumes, so they have only the softening that comes from swelling. The modes are grouped by frequency, and their Grüneisen parameters are weighted by heat capacity. Those, the thermal pressures and any compliances are at the volume of 0 K with zero-point motion, and the mean coefficient is the thermal pressure over three times the modulus there."], "caution": "The crystal's structure or ground state is in some doubt; see the notes after the results.", "values": {"mean_linear_expansion_at_300_K_1e-6_per_K": 12.0, "mean_linear_expansion_by_temperature_1e-6_per_K": {"100 K": 8.8, "200 K": 11.4, "300 K": 12.0, "400 K": 12.2, "500 K": 12.3, "700 K": 12.4, "1000 K": 12.4, "1300 K": 12.4}, "mean_linear_expansion_from_300_to_1000_K_1e-6_per_K": 12.3, "fully_quasi_harmonic_expansion_at_300_K_1e-6_per_K": 13.1, "mean_gruneisen_parameter_at_300_K": 2.33, "mean_frequency_by_third_of_the_modes_cm-1": {"lowest": 93, "middle": 139, "highest": 190}, "gruneisen_parameter_by_third_of_the_modes": {"lowest": 2.2, "middle": 2.5, "highest": 2.6}, "part_of_mean_expansion_by_third_of_the_modes_1e-6_per_K": {"lowest": 3.7, "middle": 4.1, "highest": 4.2}, "thermal_pressure_at_300_K_MPa_per_K": 6.4, "zero_point_swelling_percent_of_volume": 0.39, "volume_at_300_K_Å3_per_atom": 15.15, "density_at_300_K_g_per_cm3": 11.66, "static_bulk_modulus_GPa": 181, "bulk_modulus_at_0_K_GPa": 178, "bulk_modulus_at_300_K_GPa": 171, "heat_capacity_at_constant_pressure_at_300_K_J_per_K_mol_atoms": 25.6, "specific_heat_at_300_K_J_per_g_K": 0.241, "electrons_part_of_heat_capacity_J_per_K_mol_atoms": 1.1}, "measured": ["The measured bulk modulus is 190 GPa, at room temperature, by x-ray diffraction under pressure, on a powder (Baty et al., Journal of Applied Physics, 2024).", "The measured heat capacity is 26 J/(K·mol of atoms), at 298 K (quoted by the CRC Handbook of Chemistry and Physics, 2000).", "The measured linear thermal expansion is 11.6 × 10⁻⁶/K, at 293 K, from a compilation of the literature (assessed by Corruccini and Gniewek, NBS Monograph 29, 1961).", "A measured heat capacity also includes any share of the spins.", "Measured: Grüneisen parameter 2.23 (derived from expansion, compressibility and heat capacity).", "Measured: Grüneisen parameter 2.23 (fcc, 298 K, from expansion, compressibility and heat capacity).", "Measured: Grüneisen parameter 2.26.", "Measured: bulk modulus 189 GPa (fcc).", "Measured: bulk modulus 180.8 GPa (300 K).", "Measured: bulk modulus 193.06 GPa (cubic, 298 K).", "Measured: density 12 g/cm³ (at STP).", "Measured: density 12 g/cm³ (near STP).", "Measured: density 12 g/cm³ (cubic, 293 K).", "Measured: heat capacity 25.9 J/(mol K) (273 to 373 K, 99.5% purity).", "Measured: heat capacity 26.3 J/(mol K) (273 to 373 K, mean over range).", "Measured: linear thermal expansion coefficient 11.7 10⁻⁶/K (annealed).", "Measured: linear thermal expansion coefficient 11.8 10⁻⁶/K (298 K, CRC Handbook value).", "Measured: linear thermal expansion coefficient 11.6 10⁻⁶/K (fcc, 293 to 373 K).", "Measured: volume 14.75 Å³/atom (diffraction).", "Measured: volume 14.71 Å³/atom (diffraction)."], "structure": {"cell": {"a": 3.912}, "sites": [["Pd", "4a", 0, 0, 0]], "relaxed_in": "r²SCAN", "starting_structure": "a measured one from the Crystallography Open Database"}, "ground_state": {"method": "r²SCAN", "program": "dft", "energy_above_hull_meV_per_atom": 0, "magnetic_order": "ferromagnetic"}, "notes_on_the_results": {"notes": ["The wavevectors were chosen by the learned potential PET-OMat, which gives 13.0 × 10⁻⁶/K for the mean coefficient, on a structure that the potential relaxed and DFT didn't. In our tests such a set typically missed a denser one's mean coefficient by 1%, and one time in ten by 4%.", "No mode at these wavevectors has a negative Grüneisen parameter.", "In DFT the crystal passes our test of stability at the wavevectors that give these numbers, near the volume that zero-point motion gives it. It is stable throughout the zone in the learned potential PET-OMat, on a structure that the potential relaxed and DFT didn't.", "A separate calculation of its harmonic spectrum, by frozen waves, found no imaginary mode at its own wavevectors.", "The remaining notes are on the crystal's structure and ground state.", "Learned potentials relaxed some other structures of this formula and put them higher, and DFT didn't calculate them, so one may still be lower.", "DFT often gives a metal weak moments that the real one lacks, so this one's may not be real."]}, "run_times": {"this_property": ["The learned potential PET-OMat, relaxation, and quasi-harmonic phonons in supercells (1-atom unit cell): 17 s on 4 vCPUs (Intel Xeon).", "r²SCAN single point, 13 runs (spin-polarised): from 6 s (1 atom, 24×24×24 k-mesh) to 2.4 min (6 atoms, 288 k-points) on 4 vCPUs, summing to 9.8 min.", "r²SCAN single point, 5 runs (6 atoms, spin-polarised): from 24 s (300 k-points) to 59 s (336 k-points) on 16 vCPUs, summing to 3.1 min.", "Together these used 90 vCPU-minutes."]}}